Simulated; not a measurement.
{"formula": "OsSi", "space_group": "P2_13", "property": "relaxed structure and ground state", "method": {"name": "optB88-vdW", "program": "VASP 6.6.1", "in_general": "The crystal is relaxed with density functional theory in VASP, a plane-wave PAW code, using optB88-vdW, a nonlocal van der Waals functional, with spin. DFT starts from a learned potential's guess (PET-MAD or PET-OMat) where that lies near the starting structure, and from the starting structure too where the guess goes far. A few collinear magnetic orders are tried wherever a moment survives, and the relaxation keeps the starting symmetry unless such an order lowers it. All this is at 0 K, for perfectly ordered crystals, without zero-point energy, spin–orbit coupling or a Hubbard U. VASP gives the energies, forces and stresses, and our own optimiser moves the atoms and the cell, with the stress corrected for the finite cutoff."}, "values": {"volume_Å3_per_atom": 13.96, "density_g_per_cm3": 12.99, "formation_energy_eV_per_atom": -0.249, "band_gap_eV": 0.47, "least_direct_gap_eV": 0.51, "magnetic_order": "none"}, "structure": {"cell": {"a": 4.815}, "sites": [["Os", "4a", 0.1306, 0.1306, 0.1306], ["Si", "4a", 0.4162, 0.4162, 0.4162]], "relaxed_in": "optB88-vdW", "starting_structure": "a measured one from the Crystallography Open Database", "before_relaxation": {"space_group": "P2_13", "cell": {"a": 4.729}, "sites": [["Os", "4a", 0.11, 0.11, 0.11], ["Si", "4a", 0.41, 0.41, 0.41]]}}, "measured": ["Measured at an unlisted temperature: a = 4.729 Å (Korst et al., Journal of Physical Chemistry 61, 1541, 1957; COD 1527671). The relaxed volume is 5.6% larger. In the measured cell, the relaxed fractional coordinates put every atom within 0.17 Å of its measured place."], "notes_on_the_results": {"notes": ["Relaxed OsSi: space group P2_13, 8 atoms in the primitive cell, 13.96 Å³ per atom, 12.99 g/cm³", "Neighbours: Os has 7 Si (1 at 2.38, 3 at 2.42 and 3 at 2.84 Å) and 6 Os at 2.95 Å. Si has 7 Os (1 at 2.38, 3 at 2.42 and 3 at 2.84 Å). The shortest Si–Si distance is 3.00 Å.", "Formation energy: −0.249 eV per atom, from hcp Os (space group P6_3/mmc) and Si (space group Fd-3m).", "Magnetism: no moments survive from a start with parallel spins.", "Band gap (optB88-vdW): 0.47 eV, indirect, from a point near k = (0.29, 0, 0) to a point near k = (0.38, 0, 0). At their nearest, the two edges' k-points lie 0.12 Å⁻¹ apart. The least direct gap is 0.51 eV, at a point near k = (0.33, 0, 0). Here k is in the reciprocal axes of the conventional cell."]}, "run_times": {"this_calculation": ["VASP, optB88-vdW single point, 3 runs (8 atoms): from 17 s (54 k-points, spin-polarised, light settings) to 29 s (250 k-points) on 16 vCPUs (AMD EPYC), summing to 71 s.", "The learned potential PET-OMat, finite-difference Hessian to precondition DFT's relaxation (8 atoms): 12 s on 4 vCPUs (AMD EPYC).", "VASP, optB88-vdW relaxation (8 atoms, 5×5×5 k-mesh, 4 steps): 68 s on 16 vCPUs (AMD EPYC).", "VASP, optB88-vdW single point with band energies (8 atoms, 250 k-points, bands at 93 k-points): 73 s on 16 vCPUs (AMD EPYC).", "Together these used 57 vCPU-minutes."]}}